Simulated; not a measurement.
{"formula": "Mg4Se3S", "space_group": "Pmn2_1", "property": "point defect", "of": {"defect": "Se on S's site"}, "method": {"name": "r²SCAN+rVV10 supercell at one k-point, searched from several starting structures in PBEsol, corrected for its size, and set against HSE06's band edges", "program": "VASP 6.6.1, with our DFT code for the band edges and the permittivity, and pydefect 0.10.1 for the correction", "known_error": "This sort of defect wasn't checked systematically, but donors' levels deeper than 0.1 eV were 0.4 eV from measured ones on average, and anion vacancies' 0.6 eV; formation energies were 0.5 eV off for Schottky and Frenkel pairs, nearly all in halides, and a like calculation of neutral oxygen vacancies was 0.8 eV off."}, "notes": ["Charges from +2 to −2 were calculated, in a supercell of 48 atoms whose images lie 9.8 Å apart. There, at one mean-value k-point, away from Γ, VASP relaxed 14 defect structures with PBEsol, and then, with r²SCAN+rVV10, the best at each charge that the defect held. A relaxation stops, often at its first step in the second functional, once it is predicted to gain under 4 meV more in the first or 8 meV in the second, and that gain is counted. One that runs out of steps may have up to 50 meV left. The size correction (after Kumagai and Oba) uses a static permittivity of 6.4 to 7.0 by axis.", "An electron that might trap itself beside it wasn't sought. Only the nearest neighbours are listed, so longer bonds may be left out. HSE06 often makes so wide a gap too narrow, by a few tenths of an eV or, in the widest, by over 2 eV, so levels may lie further from one edge or both than is given, and one just inside the true gap may be missed. The edges' error also passes into the formation energies of charged states, and of those with a shallow or localised carrier.", "The remaining notes are on the crystal's structure and ground state.", "The gap in r²SCAN+rVV10 is typically 20 to 30% too narrow, by our tests."], "caution": "Some of these results are doubtful; see the notes after them.", "values": {"host_band_gap_eV": 3.86, "stable_charges": [0], "transition_levels": [], "formation_energy_with_fermi_level_at_valence_band_top_eV": {"0": -0.07}, "formation_energy_with_fermi_level_in_mid_gap_eV": -0.07, "growth_for_these_energies": {"favours_the_defect": "most", "chemical_potentials_from_elements_at_0_K_eV": {"Se": -0.07, "S": -0.52}, "in_equilibrium_with": ["the phases into which the crystal would decompose, in its place", "solid MgSe from the Materials Project"]}}, "structure": {"cell": {"a": 8.323, "b": 7.207, "c": 6.699}, "sites": [["Mg", "2a", 0, 0.1541, 0], ["Mg", "2a", 0, 0.8302, 0.4823], ["Mg", "4b", 0.2429, 0.6712, 0.0006], ["Se", "2a", 0, 0.163, 0.6161], ["Se", "4b", 0.2492, 0.3322, 0.1167], ["S", "2a", 0, 0.8316, 0.1162]], "relaxed_in": "r²SCAN+rVV10", "starting_structure": "a calculated one from the Alexandria database"}, "ground_state": {"method": "r²SCAN+rVV10", "program": "our DFT code", "energy_above_hull_meV_per_atom": 29, "magnetic_order": "none"}, "notes_on_the_results": {"notes": ["Aligned by the mean electrostatic potential, HSE06's valence-band top lies 0.36 eV below r²SCAN+rVV10's, and its conduction-band bottom 0.03 eV above r²SCAN+rVV10's, whose gap is 3.47 eV with the supercell's settings. Unless it is said below, a deep level stays put while those edges move, so its depth changes by that edge's shift.", "At a charge of 0, it has 4 Mg at 2.55 Å, where S had 4 Mg at 2.45 Å. At a charge of +1 the defect has the localised hole. 79% of its orbital is on one Se, with 7% on another Se nearby. The first Se's 4 bonds to Mg, of 2.56 Å, lengthen by between 0.03 and 1.34 Å. The Se moves 0.53 Å relative to those neighbours.", "These energies put the crystal 29 meV per atom above its competing phases of other formulas, which is within the functional's error, so it is taken as level with them, which narrows the chemical potentials' range or fixes them.", "The following capture's numbers are only for information, and aren't settled, since the energy of one of its two charges isn't. At a charge of +1 the defect can capture an electron from the conduction-band bottom, which frees 3.52 eV. The atoms then move, by 6.7 amu^½ Å in mass-weighted distance, and give 1.32 eV to phonons, so the emission peaks at 2.20 eV. Of that relaxation, 0.15 eV is the correction for the cell's size, mostly for the ions' polarisation beyond it. The motion and its forces are only those within the cell. By the forces that set off that motion, the phonons' mean energy is 19 meV, and so the Huang–Rhys factor is 69. That makes the band 0.37 eV wide at half its height in the cold, and 0.63 eV at 300 K. The two states' parabolas cross 0.92 eV up, which is the classical barrier to capture without light. Any error in HSE06's gap passes into these energies.", "A hole traps itself beside it by 0.34 eV, and in the perfect crystal by 0.28 eV, so the defect hardly binds it, and the energy and levels at a charge of +1 aren't counted.", "These numbers aren't settled, and are only for information. With the Fermi level at the valence-band top, the formation energy came out at 2.90 eV at a charge of +2 and −0.41 eV at +1. A localised carrier's energy is from an orbital of the distorted cell without it, and moves with its band edge from r²SCAN to HSE06. Counted from the valence-band top, the runs put the level (+1/0) at 0.34 eV.", "When neutral it costs about nothing, so it mixes freely with the host.", "The remaining notes are on the crystal's structure and ground state.", "Learned potentials relaxed some other structures of this formula and put them higher, and DFT didn't calculate them, so one may still be lower."]}, "run_times": {"this_property": ["Our DFT code, r²SCAN single point, 2 runs (16 atoms): 16 s (24 k-points) and 39 s (96 k-points) on 4 vCPUs (AMD EPYC).", "Our DFT code, r²SCAN single point with band energies (16 atoms, 24 k-points, bands at 72 k-points): 21 s on 16 vCPUs (AMD EPYC).", "Our DFT code, r²SCAN single point with band energies, 3 runs (16 atoms): from 16 s (24 k-points, bands at 5 k-points) to 25 s (54 k-points, bands at 4 k-points) on 4 vCPUs (AMD EPYC), summing to 60 s.", "Our DFT code, HSE06 single point (16 atoms, 3×3×3 k-mesh): 69 s on 16 vCPUs (AMD EPYC).", "Our DFT code, r²SCAN DFPT Γ-point phonons, permittivity and Born charges with their ground state (16 atoms, 24 k-points, further k-points of its own for the field's response): 83 s on 16 vCPUs (AMD EPYC).", "pydefect, finite-size charge corrections, 20 runs: 2 to 3 s each on 4 vCPUs (Intel Xeon), summing to 51 s.", "Its runs, timed or not, include those on the perfect crystal, and any on an element, but not those behind its hull of competing phases."]}}